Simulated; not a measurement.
{"formula": "CdAl4As4Se", "space_group": "R3m", "property": "point defect", "of": {"defect": "Li on Cd's site"}, "method": {"name": "HSE06 supercell at one k-point, with the atoms held where r²SCAN left them after a search in PBEsol, and corrected for its size", "program": "VASP 6.6.1, with our DFT code for the band gap and the permittivities, and pydefect 0.10.1 for the correction", "known_error": "Only two deep acceptors' levels were checked, which were 0.06 and 0.13 eV deeper than measured; it binds localised holes less deeply than our study in r²SCAN, by up to 2 eV in the widest gaps."}, "notes": ["Charges from +1 to −1 were calculated, in a supercell of 70 atoms whose images lie 10.7 Å apart. There, at one mean-value k-point, away from Γ, VASP relaxed eight defect structures with PBEsol, and then, with r²SCAN, the best at each charge that the defect held. A relaxation stops, often at its first step in the second functional, once it is predicted to gain under 4 meV more in the first or 8 meV in the second, and that gain is counted. One that runs out of steps may have up to 50 meV left. The size correction (after Kumagai and Oba) uses a static permittivity of 10.2 to 10.5 by axis.", "Only the nearest neighbours are listed, so longer bonds may be left out.", "The remaining notes are on the crystal's structure and ground state.", "The gap in r²SCAN is typically 20 to 30% too narrow, by our tests."], "caution": "Some of these results are doubtful; see the notes after them.", "structure": {"cell": {"a": 4.05, "c": 50.354}, "sites": [["Cd", "3a", 0, 0, 0], ["Al", "3a", 0, 0, 0.1964], ["Al", "3a", 0, 0, 0.4], ["Al", "3a", 0, 0, 0.5944], ["Al", "3a", 0, 0, 0.7982], ["As", "3a", 0, 0, 0.0512], ["As", "3a", 0, 0, 0.2455], ["As", "3a", 0, 0, 0.4491], ["As", "3a", 0, 0, 0.8473], ["Se", "3a", 0, 0, 0.642]], "relaxed_in": "r²SCAN", "starting_structure": "a calculated one, made by putting other elements into a structure from the Materials Project or the Crystallography Open Database and relaxing it with the learned potential PET-OMat"}, "values": {"host_band_gap_eV": 2.24, "stable_charges": [0, -1], "further_charges_may_be_stable": true, "transition_levels": [{"charges": "0/-1", "above_valence_band_eV": null, "below_conduction_band_eV": null}]}, "ground_state": {"method": "r²SCAN", "program": "our DFT code", "energy_above_hull_meV_per_atom": 11, "magnetic_order": "none"}, "notes_on_the_results": {"notes": ["VASP then ran HSE06 on three of the defect's structures and on the perfect cell, with the atoms held. Those are the states that were stable in r²SCAN or might become so, and the hybrid hasn't tested any other charge. The valence-band top is the perfect cell's highest level, moved by r²SCAN's step from its k-point to the true top, and the gap of 2.2 eV is HSE06's by our DFT code.", "As the Fermi level rises through the gap, the defect's charge goes from 0 to −1. (0/−1) isn't settled: at a charge of 0, the study in r²SCAN, with self-interaction taken out, traps its hole, and the hybrid binds it less than that study does, and by under 0.6 eV if at all, on a structure from that study. It isn't known whether the defect can turn positive.", "Counting from the valence-band top, the study from r²SCAN's energies, in the same gap, has (0/−1) at 0.37 eV. That study's energy at a charge of 0 isn't plain r²SCAN's, whose self-interaction tends to spread a carrier. The trapped hole's energy is taken from its orbital, as calculated in the same structure without that carrier.", "At a charge of −1, it has 3 Se at 2.47 Å and 1 As at 2.53 Å, where Cd had 1 As at 2.58 Å and 3 Se at 2.65 Å.", "With self-interaction taken out, the study in r²SCAN traps a hole 0.37 eV from the valence-band top, at a charge of 0. Methods can differ by half an eV or more on such a carrier, even on one structure.", "These further numbers aren't settled. A state at a charge of 0 isn't counted, since a carrier is bound less than in r²SCAN with its self-interaction taken out. If it is counted, then by HSE06's own states, at 0 and −1, (0/−1) lies 0.25 eV above the valence-band top.", "No starting structure put a second hole into the first one's distortion, so a state with two may lie lower than any here, which would deepen its level or add one."]}, "run_times": {"this_property": ["Our DFT code, r²SCAN single point (10 atoms, 49 k-points): 10 s on 4 vCPUs (AMD EPYC).", "Our DFT code, HSE06 single point with band energies (10 atoms, 49 k-points, bands at 1 k-point): 46 s on 16 vCPUs (AMD EPYC).", "Our DFT code, r²SCAN single point with band energies (10 atoms, 100 k-points, bands at 4 k-points): 12 s on 4 vCPUs (AMD EPYC).", "Our DFT code, r²SCAN DFPT Γ-point phonons, permittivity and Born charges with their ground state (10 atoms, 100 k-points, 675-point k-mesh for the density and further k-points of its own for the field's response): 54 s on 16 vCPUs (AMD EPYC).", "pydefect, finite-size charge corrections, 12 runs: 2 to 3 s each on 4 vCPUs, summing to 30 s.", "Its runs, timed or not, include those on the perfect crystal, and the semilocal search for the defect's structures."]}}